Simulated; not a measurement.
{"formula": "Ca2Pt4AuGe3", "space_group": "P-4m2", "property": "Bader charges", "method": {"name": "r²SCAN, with Bader's analysis of the density", "program": "our DFT code", "known_error": "In our tests on over 100 crystals, our DFT code's and VASP's mean charges of an element differed by 0.01 e in the median, and by about 0.3 e at most, in perchlorates, where our DFT code's match a calculation with all the electrons."}, "notes": ["Sites are numbered by element in the order of the structure's list, and are given only where an element's atoms differ by 0.05 e or more.", "A Bader charge is not an oxidation state: in a salt it's usually smaller, and in an alloy it also counts how the atoms share the space.", "Our own script averages the atoms' charges, and gives any maximum of the density on a bond between two like atoms of a non-metal or metalloid to those atoms.", "Electrons between the atoms, as in an electride, count as an atom's unless the density has a maximum there.", "The values leave out spin–orbit coupling."], "structure": {"cell": {"a": 4.181, "c": 10.899}, "sites": [["Ca", "2g", 0, 0.5, 0.2548], ["Pt", "1a", 0, 0, 0], ["Pt", "1b", 0.5, 0.5, 0], ["Pt", "2g", 0, 0.5, 0.6535], ["Au", "1c", 0.5, 0.5, 0.5], ["Ge", "1d", 0, 0, 0.5], ["Ge", "2g", 0, 0.5, 0.8715]], "relaxed_in": "r²SCAN", "starting_structure": "a calculated one from the Alexandria database"}, "values": {"mean_charges_e": {"Ca": 1.47, "Pt": -0.92, "Au": -0.41, "Ge": 0.38}, "charges_of_unlike_sites_e": {"Pt1": -0.79, "Pt2": -0.79, "Pt3": -1.04, "Ge1": 0.3, "Ge2": 0.42}, "mean_basin_volumes_Å3": {"Ca": 13.4, "Pt": 23.6, "Au": 21.2, "Ge": 16.1}}, "ground_state": {"method": "r²SCAN", "program": "our DFT code", "energy_above_hull_meV_per_atom": 56, "magnetic_order": "none"}, "run_times": {"this_property": ["Our DFT code, r²SCAN single point with Bader charges (10 atoms, 432 k-points): 61 s on 4 vCPUs (Intel Xeon)."]}}